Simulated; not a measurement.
{"formula": "KCd4V3O12", "space_group": "Cc", "property": "elastic stiffness", "method": {"name": "r²SCAN, from the stresses under strains of about 1% with the atoms relaxed, at 0 K", "program": "dft", "known_error": "In our tests of r²SCAN on semiconductors and insulators without moments, the bulk modulus was typically 6% from the measured one (167 crystals), and the shear modulus 4%, mostly too high (57)."}, "notes": ["The constants are the independent ones, in Voigt's notation, with x along a and y in the plane of a and b.", "The first three moduli are a polycrystal's, as Hill's means of Reuss's and Voigt's bounds, and they give the sound speeds and the Debye temperature. The hydrostatic bulk modulus is a single crystal's, in the limit of zero pressure. The minimum conductivity is Cahill's estimate of what vibrations alone would carry in the same solid fully disordered, at high temperature, and isn't the crystal's.", "An elastically stable crystal can still have unstable vibrations.", "The remaining notes are on the crystal's structure and ground state.", "In a chromate or an alkali metal's vanadate, the gap in r²SCAN can be too wide, as four were by 15 to 23% in our tests."], "caution": "Some of these results are doubtful; see the notes after them.", "structure": {"cell": {"a": 12.958, "b": 13.515, "c": 7.068, "beta": 115.24}, "sites": [["K", "4a", 0.0006, 0.0335, -0.0001], ["Cd", "4a", 0.0035, 0.2655, 0.5068], ["Cd", "4a", 0.2229, 0.1611, 0.3956], ["Cd", "4a", 0.2795, 0.342, 0.0991], ["Cd", "4a", 0.4809, 0.006, 0.7883], ["V", "4a", 0.0011, 0.2972, 1.0001], ["V", "4a", 0.2378, 0.1085, 0.8866], ["V", "4a", 0.2672, 0.3881, 0.611], ["O", "4a", 0.0463, 0.2252, 0.2184], ["O", "4a", 0.0963, 0.3793, 0.9769], ["O", "4a", 0.1209, 0.3987, 0.5377], ["O", "4a", 0.1632, 0.1665, 0.6511], ["O", "4a", 0.1739, 0.0011, 0.3751], ["O", "4a", 0.2212, 0.1769, 0.0721], ["O", "4a", 0.2888, 0.321, 0.4272], ["O", "4a", 0.3297, 0.4992, 0.6266], ["O", "4a", 0.3411, 0.3285, 0.8475], ["O", "4a", 0.3862, 0.0908, 0.959], ["O", "4a", 0.4054, 0.1177, 0.5201], ["O", "4a", 0.4571, 0.2748, 0.2806]], "relaxed_in": "r²SCAN", "starting_structure": "a calculated one from the Materials Project"}, "values": {"bulk_modulus_GPa": 92.8, "shear_modulus_GPa": 23.3, "young_modulus_GPa": 64.5, "poisson_ratio": 0.38, "elastically_stable": true, "elastic_constants_GPa": {"C11": 144, "C12": 58.8, "C13": 73.8, "C22": 149, "C23": 67.4, "C33": 142, "C44": 18.3, "C55": 37.5, "C66": 8.8, "C15": 6.7, "C25": 5.9, "C35": -6.9, "C46": 5.0}, "density_g_per_cm3": 4.94, "hydrostatic_bulk_modulus_GPa": 92.7, "bulk_modulus_bounds_GPa": [92.7, 92.9], "shear_modulus_bounds_GPa": [17.9, 28.6], "universal_anisotropy_index": 3.0, "bulk_over_shear_modulus": 3.98, "young_moduli_along_x_y_z_GPa": [99.0, 111, 90.0], "linear_compressibilities_along_x_y_z_per_TPa": [3.76, 3.77, 3.26], "longitudinal_sound_speed_km_per_s": 5.0, "transverse_sound_speed_km_per_s": 2.17, "mean_sound_speed_km_per_s": 2.45, "debye_temperature_K": 303, "minimum_lattice_thermal_conductivity_W_per_m_K": 0.9}, "measured": ["Measured: density 4.95 g/cm³ (distorted scheelite type, single crystal)."], "ground_state": {"method": "r²SCAN", "program": "dft", "energy_above_hull_meV_per_atom": 0, "magnetic_order": "none"}, "notes_on_the_results": {"notes": ["The crystal is so anisotropic that its polycrystal's shear modulus, and what follows from that, is only a rough guide."]}, "run_times": {"this_property": ["r²SCAN relaxation in a fixed cell for the elastic constants, 9 runs (40 atoms, 36 k-points): from 82 s to 2.5 min (both of those: 5 steps) on 16 vCPUs (Intel Xeon), summing to 15 min."]}}